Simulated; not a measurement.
{"formula": "NaNd(SO4)2·H2O", "space_group": "P3_121", "property": "band gap", "method": {"name": "HSE06, without phonons or spin–orbit coupling", "program": "our DFT code"}, "notes": ["Real 4f levels can lie within the gap, and absorb light below it.", "The remaining notes are on the crystal's structure and ground state.", "Nd is calculated as trivalent, with its 4f electrons held in the core, so their moment and levels are left out. Its PAW file is pslibrary's, regenerated with an added f projector that was set by agreement with VASP."], "structure": {"cell": {"a": 6.985, "c": 12.846}, "sites": [["Na", "3a", 0.4738, 0, "1/3"], ["Nd", "3b", 0.4356, 0, "5/6"], ["H", "6c", 0.0532, 0.9516, 0.5361], ["S", "6c", 0.0125, 0.4553, 0.4107], ["O", "3b", 0.081, 0, "5/6"], ["O", "6c", 0.1209, 0.6195, 0.8476], ["O", "6c", 0.1304, 0.391, 0.989], ["O", "6c", 0.1336, 0.6429, 0.338], ["O", "6c", 0.1653, 0.4093, 0.4708]], "relaxed_in": "r²SCAN", "starting_structure": "a measured one from the Crystallography Open Database"}, "values": {"band_gap_eV": 7.79, "gap_type": "direct", "valence_top_at": "Γ", "conduction_bottom_at": "Γ", "least_direct_gap_eV": 7.79}, "ground_state": {"method": "r²SCAN", "program": "our DFT code", "energy_above_hull_meV_per_atom": 0, "band_gap_eV": 6.62, "magnetic_order_without_4f_moments": "none"}, "notes_on_the_results": {"on_the_method": {"known_error": "In our tests on 19 crystals other than halides to which it gave over 6 eV, HSE06 missed the measured gap, mostly an edge of absorption, by 0.65 eV on average, and was usually too narrow."}}, "run_times": {"this_property": ["Our DFT code, HSE06 single point with band energies (45 atoms, 18 k-points, bands at 2 k-points): 8.0 min on 16 vCPUs (Intel Xeon)."]}}